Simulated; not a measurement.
{"formula": "BaSnN2", "space_group": "I-42d", "property": "relaxed structure and formation energy", "method": {"name": "r²SCAN", "program": "dft", "known_error": "On compounds other than oxides and halides in our tests, it missed measured formation enthalpies by 0.06 eV per atom and volumes by 1.6% on average. Its competing phases and elements may have used any of our builds. Put on one zero, their energies agreed within 0.13 meV per atom in nine of ten, but about one magnetic run in fifty ended in another state."}, "notes": ["A learned potential took the relaxation's first steps, and DFT finished it. No distortion of lower symmetry was looked for, except any that an order of spins or orbitals brings, so the crystal may be unstable against one.", "The values with spin–orbit coupling rest on a further run, with no atom moved. All the others leave it out.", "The hull is built from a list of measured and predicted phases of these elements, in the same method. Most of those were relaxed by a learned potential and then loosely by DFT, which in a few left the potential's cell as it was.", "The formation energy is relative to bcc Ba, grey Sn and N₂ molecules.", "The gap in r²SCAN is typically 20 to 30% too narrow, by our tests."], "values": {"formation_energy_eV_per_atom": -0.438, "energy_above_hull_meV_per_atom": 82, "cohesive_energy_eV_per_atom": 4.16, "band_gap_eV": 1.92, "gap_is_direct": false, "least_direct_gap_eV": 1.94, "density_g_per_cm3": 6.36, "volume_Å3_per_atom": 18.54, "magnetic_order": "none", "formation_energy_with_spin_orbit_eV_per_atom": -0.435, "band_gap_with_spin_orbit_eV": 1.91, "least_direct_gap_with_spin_orbit_eV": 1.94, "dimensions_of_bonding": 3, "is_polar": false, "nearest_neighbours_Å": {"Sn–N": 2.08, "Ba–N": 2.75}, "neighbours": {"Ba": "8 N (4 at 2.75 and 4 at 3.48 Å)", "Sn": "4 N at 2.08 Å [SnN₄ tetrahedron, angles 103 to 123°]", "N": "2 Sn at 2.08 Å (122° apart) and 4 Ba (2 at 2.75 and 2 at 3.48 Å)"}, "shortest_distances_of_other_pairs_Å": {"Ba–Ba": 3.65, "Ba–Sn": 3.65, "Sn–Sn": 3.65}, "lowest_mixture_of_other_formulas": [{"formula": "BaN2", "space_group": "C2/c", "share_of_atoms": 0.375, "formation_energy_eV_per_atom": -0.68, "structure_is_from": "the Materials Project"}, {"formula": "BaSn2", "space_group": "P-3m1", "share_of_atoms": 0.375, "formation_energy_eV_per_atom": -0.696, "structure_is_from": "the Materials Project"}, {"formula": "N2", "space_group": "Pa-3", "share_of_atoms": 0.25, "formation_energy_eV_per_atom": -0.016, "structure_is_from": "the Materials Project"}], "energy_above_that_mixture_meV_per_atom": 82}, "structure": {"cell": {"a": 6.135, "c": 7.884}, "sites": [["Ba", "4a", 0, 0, 0], ["Sn", "4b", 0, 0, 0.5], ["N", "8d", 0.3362, 0.25, 0.125]], "relaxed_in": "r²SCAN", "before_relaxation": {"source": "a calculated one from the Alexandria database", "space_group": "I-42d", "cell": {"a": 6.195, "c": 8.011}, "sites": [["Ba", "4a", 0, 0, 0], ["Sn", "4b", 0, 0, 0.5], ["N", "8d", 0.3354, 0.25, 0.125]]}}, "notes_on_the_results": {"notes": ["Through its 8 N, Ba shares faces with 4 Ba, edges with 6 Sn, and corners with 12 Ba and 4 Sn. Through its 4 N, Sn shares edges with 6 Ba, and corners with 4 Ba and 4 Sn (Sn–N–Sn 122°).", "Another structure of this formula, one from the Materials Project in space group Cmce, lies 53 meV per atom above the crystal.", "No moments survive from a start with parallel spins.", "The band gap is indirect, from a point near k = (0.14, 0.14, 0) to Γ. At their nearest, the two edges' k-points lie 0.21 Å⁻¹ apart. The least direct gap lies at Γ. Here k is in the reciprocal axes of the conventional cell."]}, "run_times": {"relaxation_and_ground_state": ["The learned potential PET-MAD, first guess at the structure, which DFT may not use (8 atoms): 15 s on 4 vCPUs (AMD EPYC).", "r²SCAN single point, 3 runs (8 atoms): from 6 s (75 k-points) to 10 s (7×7×7 k-mesh) on 4 vCPUs (AMD EPYC), summing to 24 s.", "r²SCAN relaxation (8 atoms, 75 k-points, 6 steps): 10 s on 4 vCPUs (AMD EPYC).", "r²SCAN single point with band energies, 2 runs (8 atoms, 75 k-points): 6 s (bands at 10 k-points) and 11 s (bands at 60 k-points) on 4 vCPUs (AMD EPYC).", "r²SCAN+SOC single point with band energies (8 atoms, 75 k-points, bands at 8 k-points): 13 s on 4 vCPUs (AMD EPYC).", "Together these used 5.3 vCPU-minutes."]}}